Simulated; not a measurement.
{"formula": "LiAc4AuO8", "space_group": "Cmmm", "property": "electric field gradients and quadrupole couplings", "method": {"name": "r²SCAN", "program": "dft", "known_error": "These runs use's own PAW data, which differ from the ground state's."}, "notes": ["The gradients are for atoms at rest. Vzz is the tensor's principal value of largest size. A coupling is the size of eQVzz/h, for the isotope's tabulated quadrupole moment Q (Stone, IAEA, INDC(NDS)-0833, 2021). A site's number counts its element's sites in the structure's order.", "Spin–orbit coupling is left out, which can move the gradients at and beside Au. In our tests it moved some heavy elements' by next to nothing, and Bi's in Bi₂Se₃ by over half.", "We haven't compared a gradient at Ac1 and Ac2 with measurement, so the known error doesn't cover it.", "The remaining notes are on the crystal's structure and ground state.", "In our tests on compounds of Rh, Ir, Pd, Pt or Au with oxygen or a halogen, the gap in r²SCAN was typically 30 to 50% narrower than HSE06's, which may itself be too wide."], "values": {"sites": {"Li": {"Vzz_1e21_V_per_m2": 0.31, "asymmetry": 0.01, "isotope": "7Li", "quadrupole_coupling_size_MHz": 0.302, "highest_NQR_line_MHz": 0.151}, "Au": {"Vzz_1e21_V_per_m2": 21.2, "asymmetry": 0.01, "Vzz_axis": "along b", "isotope": "197Au", "quadrupole_coupling_size_MHz": 281, "highest_NQR_line_MHz": 140}, "Ac1": {"Vzz_1e21_V_per_m2": 4.37, "asymmetry": 0.13}, "Ac2": {"Vzz_1e21_V_per_m2": 4.07, "asymmetry": 0.01}, "O1": {"Vzz_1e21_V_per_m2": 0.86, "asymmetry": 0.05, "isotope": "17O", "quadrupole_coupling_size_MHz": 0.533, "highest_NQR_line_MHz": 0.16}, "O2": {"Vzz_1e21_V_per_m2": 14.6, "asymmetry": 0.15, "isotope": "17O", "quadrupole_coupling_size_MHz": 9.03, "highest_NQR_line_MHz": 2.7}}}, "structure": {"cell": {"a": 5.905, "b": 13.038, "c": 5.906}, "sites": [["Li", "2a", 0, 0, 0], ["Au", "2c", 0.5, 0, 0.5], ["Ac", "4i", 0, 0.3521, 0], ["Ac", "4j", 0, 0.1486, 0.5], ["O", "8m", 0.25, 0.25, 0.249], ["O", "8o", 0.2562, 0, 0.2566]], "relaxed_in": "r²SCAN", "starting_structure": "a guess, made by putting other elements into another crystal's structure, and relaxing or resizing it with learned potentials"}, "ground_state": {"method": "r²SCAN", "program": "dft", "energy_above_hull_meV_per_atom": 0, "magnetic_order": "none"}, "notes_on_the_results": {"notes": ["By Löwdin's projections in the DFT code, Au's d orbitals hold 9.01 electrons, and dxy + dx²−y² − (dxz + dyz)/2 − dz² is −0.59, with z along the axis of Vzz. These counts move charge from anions to cations, so they compare only between sites with like neighbours, and to about 0.03 electron. A positive imbalance makes Vzz more positive, but uneven p orbitals, which aren't counted, often outweigh it.", "The gradient at Au is less sure than the known error says. Those of linear gold(I) were 11 to 38% too small, and those of square-planar gold(III) up to 1.9 mm/s off, most of all where the measured one is near zero."]}, "run_times": {"this_property": ["r²SCAN single point with electric field gradients (14 atoms, 200 k-points): 36 s on 4 vCPUs (Intel Xeon).", "r²SCAN single point (14 atoms, 200 k-points): 35 s on 4 vCPUs (Intel Xeon).", "Together these used 4.7 vCPU-minutes."]}}